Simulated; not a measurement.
{"formula": "Ca2BiSb2", "space_group": "P4/mbm", "property": "optical response and colour of a metal", "method": {"name": "r²SCAN+rVV10", "program": "dft", "known_error": "In our tests on 21 metals, its reflectance near 633 nm missed the measured one by 4 percentage points in the median, but by 19 to 28 in copper, TiN and AuAl₂, and in an earlier test by 38 in VN."}, "notes": ["The spectrum is that of independent particles, without local fields or spin–orbit coupling. The free electrons' damping isn't calculated, but taken as 0.1 eV. The transitions between bands are smeared by 0.1 eV, and their lifetimes, which would smooth peaks and dips, are left out.", "A reflectance is a flat surface's at normal incidence, and the colour is that of its mirror reflection in daylight. They and ε are means over polarisations. The film is free-standing and has that mean ε, and the sunlight is AM1.5G. The sphere is far smaller than the wavelength, and a value for a range is a mean over photon energy.", "The lowest plasmon is taken as the first energy at which ε₁ rises through zero with an ε₂ under 2, or under 5 if that zero is sharp. The strongest peak of energy loss can lie far higher."], "caution": "The crystal's structure or ground state is in some doubt; see the notes after the results.", "values": {"unscreened_plasma_energy_of_free_electrons_eV": 3.12, "least_unscreened_plasma_energy_over_polarisations_eV": 2.57, "polarisation_of_plasmon_and_onset": "along c", "lowest_plasmon_eV": 1.48, "interband_onset_eV": null, "width_of_clear_window_above_plasmon_eV": 0.0, "reflectance_percent": {"450 nm": 51, "550 nm": 52, "633 nm": 49, "650 nm": 48}, "permittivity_at_633_nm": {"ε1": -4.2, "ε2": 19}, "interband_ε2": {"0.5 eV": 36, "0.75 eV": 30, "1 eV": 33, "1.25 eV": 32, "1.5 eV": 21, "2 eV": 18, "3 eV": 8.8, "5 eV": 7.2}, "plasmonic_quality_−ε1/ε2_at_633_nm": 0.22, "colour_CIELAB": {"L*": 77, "a*": -4, "b*": 1, "C*": 4}, "sunlight_absorbed_by_an_opaque_piece_percent": 44, "daylight_through_a_10_nm_film_percent": 29, "width_of_hyperbolic_range_eV": 0.0, "absorption_of_a_small_sphere_in_water_um2_per_um3": {"400 to 700 nm": 16, "700 to 1350 nm": 9.8}, "mean_interband_ε2_from_800_to_2500_nm": 31}, "structure": {"cell": {"a": 8.425, "c": 4.245}, "sites": [["Ca", "4g", 0.1486, 0.6486, 0], ["Bi", "2b", 0, 0, 0.5], ["Sb", "4h", 0.3448, 0.8448, 0.5]], "relaxed_in": "r²SCAN+rVV10", "starting_structure": "a calculated one from the Alexandria database"}, "ground_state": {"method": "r²SCAN+rVV10", "program": "dft", "energy_above_hull_meV_per_atom": 82, "magnetic_order": "none"}, "notes_on_the_results": {"notes": ["The free electrons' plasma energy is 3.12 eV (2.6 across c and 4.0 along c). The plasmon is given for light polarised along c, where the crystal conducts best. With the transitions between bands, the lowest plasmon lies at 1.48 eV, where that polarisation's ε₁ rises through zero and ε₂, with the free electrons' part, is 1.6. By axis, the lowest plasmons are: none under 8 eV (a zero at 0.32 eV is too damped) across c and 1.48 eV along c.", "Up to 8 eV, the mean ε₂ of the transitions between bands has a local peak of 42 at 1.1 eV. For light polarised along c, the ε₂ of the transitions between bands is already over 1 at 0.3 eV, the lowest energy that is looked at, so no onset is given. It is over 1 at the plasmon, so no clear window, in which it would stay under 1, opens there.", "At 633 nm, by axis, ε is −8.6 + 27i across c and 4.7 + 2.1i along c. Depending on the polarisation, it reflects 65% across c and 16% along c, a contrast of 49 points.", "Between 0.5 and 5 eV, a small sphere of it in water absorbs with its most prominent peak at 1.29 eV, where its cross-section for each volume is 27 μm² per μm³ and ε is −3.3 + 1.8i for the polarisation that absorbs most. By 5 eV that cross-section has risen further, to 69. The sphere's plasmon needs ε₁ near −3.5 and a small ε₂.", "From 1.48 eV to 5.74 eV, ε₁ is negative for one polarisation and positive for another, and that is the widest of several such stretches. But to count as hyperbolic it has to be larger in size than ε₂ in both, and no such range is 0.05 eV wide. Within that stretch it comes nearest at 2.60 eV, where ε is −9.0 + 12i across c and 8.7 + 9.3i along c.", "The remaining notes are on the crystal's structure and ground state.", "Another structure of this formula, one built by analogy with a form of Ba₂BiSb₂, in space group Immm, lies 39 meV per atom below the crystal."]}, "run_times": {"this_property": ["r²SCAN+rVV10 single point with independent-particle optics (10 atoms, 192 k-points, 96-point k-mesh for the optics, 168 bands, k·p interpolation between the k-points): 2.8 min on 4 vCPUs (Intel Xeon)."]}}